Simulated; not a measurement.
{"formula": "MnCrF5", "space_group": "C2/c", "property": "Bader charges", "method": {"name": "r²SCAN+U (U = 1.7 eV on Mn and 1 eV on Cr), with Bader's analysis of the density", "program": "our DFT code", "known_error": "In our tests on over 100 crystals, our DFT code's and VASP's mean charges of an element differed by 0.01 e in the median, and by about 0.3 e at most, in perchlorates, where our DFT code's match a calculation with all the electrons."}, "notes": ["A Bader charge is not an oxidation state: in a salt it's usually smaller, and in an alloy it also counts how the atoms share the space.", "Our own script averages the atoms' charges, and gives any maximum of the density on a bond between two like atoms of a non-metal or metalloid to those atoms.", "The remaining notes are on the crystal's structure and ground state.", "In our tests on five chlorides and bromides, the gap in r²SCAN with a U was up to 1.5 eV too narrow. We have tested no fluoride, whose gap may be several eV too narrow.", "r²SCAN+U can choose the wrong magnetic order, or give one to a crystal that really has none."], "caution": "The crystal's structure or ground state is in some doubt; see the notes after the results.", "values": {"mean_charges_e": {"Mn": 1.7, "Cr": 2.08, "F": -0.76}, "mean_basin_volumes_Å3": {"Mn": 10.0, "Cr": 7.6, "F": 14.6}}, "structure": {"cell": {"a": 8.627, "b": 6.291, "c": 7.382, "beta": 115.37}, "sites": [["Mn", "4e", 0, 0.4632, 0.25], ["Cr", "4a", 0, 0, 0], ["F", "4e", 0, 0.0905, 0.25], ["F", "8f", 0.0193, 0.2989, 0.9673], ["F", "8f", 0.2406, 0.0339, 0.628]], "relaxed_in": "r²SCAN+U (U = 1.7 eV on Mn and 1 eV on Cr)", "starting_structure": "a measured one from the Crystallography Open Database"}, "ground_state": {"method": "r²SCAN+U", "program": "our DFT code", "energy_above_hull_meV_per_atom": 15, "magnetic_order": "ferromagnetic", "kind_of_order_is_decided_in_this_method": false}, "notes_on_the_results": {"notes": ["The remaining notes are on the crystal's structure and ground state.", "The magnetic order is undecided, since the lowest states are too close to rank with confidence.", "The gap depends on the order: in r²SCAN+U and on the same k-points, another state, with opposed spins and no net moment, has a gap that is 0.49 eV wider."]}, "run_times": {"this_property": ["Our DFT code, r²SCAN+U single point with Bader charges (14 atoms, 288 k-points, spin-polarised): 26 s on 16 vCPUs (AMD EPYC)."]}}